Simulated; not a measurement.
{"formula": "Ba2CrNbS6", "space_group": "C2/m", "property": "relaxed structure and formation energy", "method": {"name": "r²SCAN", "program": "dft", "known_error": "On compounds other than oxides and halides in our tests, it missed measured formation enthalpies by 0.06 eV per atom and volumes by 1.6% on average. Its competing phases and elements may have used any of our builds. Put on one zero, their energies agreed within 0.13 meV per atom in nine of ten, but about one magnetic run in fifty ended in another state."}, "notes": ["The hull is built from a list of measured and predicted phases of these elements, in the same method. Most of those were relaxed by a learned potential and then loosely by DFT, which in a few left the potential's cell as it was.", "In our tests the cohesive energies of 22 transition metals missed by 0.4 eV per atom on average, and a compound carries its elements' errors in proportion.", "A label such as Ba1 counts that element's sites, in the structure's order.", "Our list of phases has no other structure of this formula, so none was compared.", "Its gap is called direct or indirect in the zone of the magnetic cell, which is twice as large as the crystal's primitive cell and folds its bands.", "r²SCAN can choose the wrong magnetic order, or give one to a crystal that really has none."], "caution": "Some of these results are doubtful; see the notes after them.", "values": {"formation_energy_eV_per_atom": -1.644, "energy_above_hull_meV_per_atom": 24, "cohesive_energy_eV_per_atom": 4.82, "band_gap_eV": 0.84, "gap_is_direct": true, "least_direct_gap_eV": 0.84, "density_g_per_cm3": 4.4, "volume_Å3_per_atom": 23.08, "magnetic_order": "antiferromagnetic", "kind_of_order_is_decided_in_this_method": true, "net_moment_μB_per_formula_unit": 0.0, "dimensions_of_bonding": 3, "is_polar": false, "nearest_neighbours_Å": {"Cr–S": 2.39, "Nb–S": 2.44, "Ba–S": 3.14}, "neighbours": {"Ba1": "12 S (9 at 3.21 to 3.43 and 3 at 3.86 to 3.87 Å) [BaS₁₂ anticuboctahedron]", "Ba2": "12 S at 3.14 to 3.77 Å [BaS₁₂ cuboctahedron]", "Cr": "6 S (3 at 2.39 and 3 at 2.42 Å) and 1 Nb at 2.96 Å [CrS₆ octahedron]", "Nb1": "6 S (2 at 2.44 and 4 at 2.45 Å) [NbS₆ octahedron]", "Nb2": "6 S at 2.45 Å and 2 Cr at 2.96 Å [NbS₆ octahedron, angles 85 to 95°]", "S1 and S4": "1 Cr at 2.39 Å, 1 Nb at 2.44 to 2.45 Å (Cr–S–Nb 75 to 165°) and 4 Ba (3 at 3.14 to 3.43 and 1 at 3.86 to 3.87 Å)", "S2 and S3": "1 Cr at 2.42 Å, 1 Nb at 2.45 Å (Cr–S–Nb 75 to 168°) and 4 Ba at 3.21 to 3.77 Å"}, "lowest_mixture_of_other_formulas": [{"formula": "Ba3Nb2S8", "space_group": "R-3m", "share_of_atoms": 0.65, "formation_energy_eV_per_atom": -1.771, "structure_is_from": "our own calculations"}, {"formula": "BaCr2S4", "space_group": "Pmmn", "share_of_atoms": 0.35, "formation_energy_eV_per_atom": -1.477, "structure_is_by_analogy": true}], "energy_above_that_mixture_meV_per_atom": 24}, "structure": {"cell": {"a": 11.84, "b": 6.819, "c": 12.382, "beta": 112.58}, "sites": [["Ba", "4i", 0.1276, 0, 0.3667], ["Ba", "4i", 0.2868, 0, 0.8772], ["Cr", "4i", 0.4266, 0, 0.2432], ["Nb", "2a", 0, 0, 0], ["Nb", "2d", 0, 0.5, 0.5], ["S", "4i", 0.222, 0, 0.1001], ["S", "4i", 0.3671, 0, 0.6106], ["S", "8j", 0.0147, 0.2516, 0.8652], ["S", "8j", 0.1226, 0.257, 0.6425]], "relaxed_in": "r²SCAN", "before_relaxation": {"source": "a calculated one from the Alexandria database", "space_group": "R-3m", "cell": {"a": 6.849, "c": 34.399}, "sites": [["Ba", "6c", 0, 0, 0.1195], ["Ba", "6c", 0, 0, 0.2942], ["Cr", "6c", 0, 0, 0.4152], ["Nb", "3a", 0, 0, 0], ["Nb", "3b", 0, 0, 0.5], ["S", "18h", 0.1634, 0.8366, 0.4557], ["S", "18h", 0.1651, 0.8349, 0.6254]]}}, "notes_on_the_results": {"notes": ["A learned potential took the relaxation's first steps, and DFT finished it. Its relaxation looked for no distortion of lower symmetry, except any that an order of spins or orbitals brings. A separate calculation of its harmonic phonons, in the same method, gave an imaginary mode. That may mean that the crystal would distort at 0 K, but in a metal or a magnet it can also be only an error of that calculation. These values are for the structure as given.", "The crystal's relaxation began in space group R-3m with 20 atoms in the primitive cell, and didn't keep that symmetry.", "Through its 12 S, Ba1 shares faces with 7 Ba, 3 Cr and 4 Nb, and corners with 9 Ba and 3 Cr. Through its 12 S, Ba2 shares faces with 7 Ba, 4 Cr and 3 Nb, and corners with 9 Ba and 3 Nb. Through its 6 S, Cr shares faces with 7 Ba and 1 Nb, and corners with 3 Ba and 3 Nb. Through its 6 S, Nb1 shares faces with 8 Ba, and corners with 6 Cr. Through its 6 S, Nb2 shares faces with 6 Ba and 2 Cr, and corners with 6 Ba.", "The formation energy is relative to bcc Ba, antiferromagnetic bcc Cr, bcc Nb and orthorhombic S₈.", "Without a U, the gap in r²SCAN of a compound with moments on an open d shell can be several times too narrow."]}, "run_times": {"relaxation_and_ground_state": ["The learned potential PET-OMat, first guess at the structure, which DFT may not use (20 atoms): 8 s on 4 vCPUs (AMD EPYC).", "r²SCAN single point, 2 runs (20 atoms): 21 s (25 k-points, spin-polarised) and 22 s (108 k-points, light settings) on 4 vCPUs (AMD EPYC).", "r²SCAN single point, 16 runs (spin-polarised): from 12 s (20 atoms, 108 k-points, light settings) to 55 s (40 atoms, 64 k-points, light settings) on 16 vCPUs (AMD EPYC), summing to 9.5 min.", "r²SCAN relaxation, 2 runs (spin-polarised): 27 s (20 atoms, 108 k-points, 6 steps) and 1.9 min (40 atoms, 24 k-points, 9 steps) on 16 vCPUs (AMD EPYC).", "r²SCAN single point with band energies, 2 runs (40 atoms, 48 k-points, spin-polarised): 67 s (bands at 11 k-points) and 86 s (bands at 42 k-points) on 16 vCPUs (AMD EPYC).", "Together these used 3.9 vCPU-hours."]}}